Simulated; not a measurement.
{"formula": "Tm4Zn5Ge6", "space_group": "Cmc2_1", "property": "Bader charges", "method": {"name": "r²SCAN, with Bader's analysis of the density", "program": "our DFT code", "known_error": "In our tests on ten compounds of lanthanides with 4f in the core, our DFT code's charge on the lanthanide was 0.03 to 0.08 e higher than VASP's, and no other element's differed by more."}, "notes": ["Sites are numbered by element in the order of the structure's list, and are given only where an element's atoms differ by 0.05 e or more.", "A Bader charge is not an oxidation state: in a salt it's usually smaller, and in an alloy it also counts how the atoms share the space.", "Our own script averages the atoms' charges, and gives any maximum of the density on a bond between two like atoms of a non-metal or metalloid to those atoms.", "Electrons between the atoms, as in an electride, count as an atom's unless the density has a maximum there.", "The remaining notes are on the crystal's structure and ground state.", "Tm is calculated as trivalent, with its 4f electrons held in the core, so their moment and levels are left out. Its PAW file is pslibrary's, regenerated with an added f projector that was set by agreement with VASP."], "caution": "The crystal's structure or ground state is in some doubt; see the notes after the results.", "values": {"mean_charges_e": {"Tm": 1.6, "Zn": 0.12, "Ge": -1.17}, "charges_of_unlike_sites_e": {"Tm1": 1.6, "Tm2": 1.56, "Tm3": 1.62, "Tm4": 1.61, "Zn1": 0.15, "Zn2": 0.25, "Zn3": 0.04, "Zn4": 0.13, "Zn5": 0.04, "Ge1": -1.14, "Ge2": -1.11, "Ge3": -1.14, "Ge4": -1.26, "Ge5": -1.13, "Ge6": -1.24}, "mean_basin_volumes_Å3": {"Tm": 16.0, "Zn": 15.5, "Ge": 24.5}}, "structure": {"cell": {"a": 4.17, "b": 18.304, "c": 15.098}, "sites": [["Tm", "4a", 0, 0.0167, 0], ["Tm", "4a", 0, 0.0322, 0.2628], ["Tm", "4a", 0, 0.1683, 0.8035], ["Tm", "4a", 0, 0.1755, 0.4446], ["Zn", "4a", 0, 0.1509, 0.1266], ["Zn", "4a", 0, 0.3002, 0.1246], ["Zn", "4a", 0, 0.3454, 0.772], ["Zn", "4a", 0, 0.3502, 0.4809], ["Zn", "4a", 0, 0.4343, 0.1848], ["Ge", "4a", 0, 0.1135, 0.6174], ["Ge", "4a", 0, 0.2229, 0.9861], ["Ge", "4a", 0, 0.2275, 0.2652], ["Ge", "4a", 0, 0.431, 0.9054], ["Ge", "4a", 0, 0.4339, 0.6286], ["Ge", "4a", 0, 0.4397, 0.3539]], "relaxed_in": "r²SCAN", "starting_structure": "a measured one from the Crystallography Open Database"}, "ground_state": {"method": "r²SCAN", "program": "our DFT code", "energy_above_hull_meV_per_atom": 0, "magnetic_order_without_4f_moments": "none"}, "notes_on_the_results": {"notes": ["The remaining notes are on the crystal's structure and ground state.", "The ground state's bands, in r²SCAN, touch or overlap only slightly, and that functional can close a real gap."]}, "run_times": {"this_property": ["Our DFT code, r²SCAN single point with Bader charges (30 atoms, 180 k-points): 69 s on 16 vCPUs (AMD EPYC)."]}}